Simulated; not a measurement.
{"material": "amorphous Ti₆₂Hf₃₀Ta₈ oxide", "nominal_atomic_percent": {"Hf": 9.87, "O": 67.11, "Ta": 2.63, "Ti": 20.39}, "how_its_cells_were_made": "The learned potential PET-MAD-S 1.6 cooled 6 melts of about 99 atoms (starting temperature 3600 to 4400 K) at 79 to 96 K/ps, with its pressure corrected to DFT's, to 45% of their starting temperature, and then to 300 K in a few ps. VASP, in r²SCAN+rVV10 without spin, then relaxed each glass's atoms and volume at 0 K. Springs kept the hot anions from pairing. So fast a quench leaves more disorder than a real glass has, and the composition may really crystallise or unmix.", "cell": "Number 5 of 6. One cell's values scatter about the glass's.", "atoms_in_the_cell": {"Hf": 10, "O": 65, "Ta": 2, "Ti": 20}, "structure": {"method": "A learned potential's quench, last relaxed in r²SCAN+rVV10 by our DFT code.", "cubic_cell_side_angstrom": 10.457, "positions_angstrom": {"Hf": [[8.55, 10.37, 0.26], [8.96, 9.83, 3.39], [3.88, 6.81, 3.91], [5.84, 0.89, 4.24], [4.05, 6.29, 0.58], [5.3, 5.59, 6.47], [3.46, 3.7, 3.48], [10.24, 1.56, 5.69], [4.12, 3.93, 9.02], [1.91, 9.6, 3.87]], "O": [[4.81, 3.38, 7.15], [9.79, 2.73, 1.67], [6.57, 2.43, 5.27], [5.07, 0.08, 2.45], [7.48, 9.21, 1.88], [10.24, 4.68, 7.04], [6.5, 1.36, 8.0], [8.79, 2.35, 6.87], [2.02, 1.84, 0.54], [2.15, 7.67, 2.98], [3.69, 9.08, 4.67], [8.67, 7.15, 6.72], [7.92, 9.16, 7.96], [0.03, 5.05, 2.67], [0.18, 6.56, 8.95], [6.08, 7.68, 6.88], [9.71, 1.39, 9.87], [4.72, 7.78, 2.16], [7.22, 4.77, 6.67], [9.72, 3.26, 4.59], [1.69, 2.91, 5.74], [8.25, 5.41, 4.14], [7.49, 3.46, 9.72], [8.92, 10.31, 5.59], [4.34, 4.74, 4.92], [2.64, 5.08, 9.92], [0.58, 1.15, 7.55], [5.18, 4.58, 0.22], [7.72, 6.89, 9.29], [2.4, 0.32, 2.36], [0.15, 8.62, 4.06], [0.14, 0.83, 3.76], [7.62, 0.83, 3.46], [4.28, 10.16, 0.21], [2.86, 8.54, 7.61], [1.43, 0.0, 5.6], [4.02, 2.0, 4.65], [3.8, 5.38, 2.35], [9.25, 5.2, 0.42], [0.04, 6.21, 5.18], [1.73, 2.89, 2.96], [0.16, 8.91, 7.55], [2.1, 5.46, 4.22], [6.05, 9.92, 5.65], [2.63, 7.69, 10.42], [4.62, 2.62, 2.1], [6.9, 1.26, 0.41], [7.45, 3.63, 1.99], [5.01, 9.49, 8.28], [9.93, 10.38, 1.66], [9.34, 8.54, 10.19], [5.12, 7.77, 10.14], [5.89, 6.6, 4.33], [9.4, 7.31, 2.3], [2.52, 2.76, 8.36], [4.84, 5.72, 8.38], [0.28, 3.59, 9.43], [3.92, 7.06, 5.96], [7.9, 8.29, 4.36], [7.05, 6.53, 1.55], [2.27, 5.24, 7.2], [3.53, 0.56, 6.91], [4.68, 2.12, 10.0], [2.02, 10.37, 9.22], [6.74, 9.5, 10.03]], "Ta": [[1.12, 1.75, 9.28], [0.49, 6.75, 3.42]], "Ti": [[3.36, 8.93, 9.44], [4.46, 8.82, 6.43], [6.41, 8.02, 8.75], [9.12, 3.43, 0.0], [1.27, 4.75, 5.81], [8.58, 6.84, 0.62], [1.15, 5.13, 8.71], [8.88, 5.5, 6.08], [0.79, 1.62, 2.18], [3.4, 2.22, 6.42], [5.68, 9.11, 1.33], [3.77, 1.14, 1.33], [7.36, 6.82, 3.35], [9.12, 3.96, 3.08], [6.29, 3.11, 0.75], [1.61, 9.93, 7.33], [5.73, 0.62, 9.35], [9.43, 7.9, 8.41], [7.71, 9.04, 6.12], [7.09, 2.79, 6.9]]}}, "density": {"method": "The volume that VASP's r²SCAN+rVV10 gave after the learned potential's quench.", "known_error": "It was 4% from the measured density (root mean square) in 45 oxide glasses and dense films.", "g_per_cm3": 6.02}, "thermal_conductivity": {"method": "Calculated by the harmonic theory of Allen and Feldman, in r²SCAN+rVV10 without spin, by our plane-wave PAW DFT code. That relaxed the cell's atoms again at its volume, to 0.003 eV/Å, and found its force constants by perturbation theory, at 500 eV and Γ. They were interpolated to 4×4×4 wavevectors, with the long-ranged forces of the Born charges. A mode's diffusivity sums its couplings to the others by the heat flux, and we gave that sum's delta function a Gaussian's standard deviation of 1.2 meV, which is four spacings of the lower half of the modes. The modes have Bose–Einstein statistics, and the structure is frozen at every temperature. Anharmonicity, the long free paths of sound waves, any electrons' heat and a film's interfaces are left out.", "known_error": "It usually reads low, and it failed its check on films. For about 55 bulk oxide glasses at room temperature, it gave a median 0.8 of the measured value, and 0.65 to 1.1 for eight in ten. About a quarter of those were measured as diffusivities, which we multiplied by our own heat capacities. For 19 oxide and nitride films the median was 0.8 too, but that range was 0.5 to 1.6, and it predicted the changes between one laboratory's films no better than assuming none. In–Zn and In–Ga–Zn oxides read 0.45 to 0.75, and no oxide of Hf or Zr could be checked. Other temperatures are nearly unchecked, and the cold values can be much lower still, as Si₃N₄'s was at 100 K.", "cautions": ["Some of these results are doubtful; see the notes after them."], "at_300_k_w_per_m_k": 0.946, "along_x_y_and_z_at_300_k_w_per_m_k": [0.925, 0.934, 0.979], "by_temperature_w_per_m_k": {"100 K": 0.419, "150 K": 0.613, "200 K": 0.759, "250 K": 0.867, "300 K": 0.946, "400 K": 1.05, "500 K": 1.11, "600 K": 1.14}, "notes_on_the_results": {"cautions": ["In this cell, the Bragg reflections are near or over our limit for a glass, so there may be some crystalline order."]}}, "dielectric_response": {"method": "Perturbation theory in r²SCAN+rVV10 by our DFT code, on a shifted 2×2×2 mesh, with the ions' part from the harmonic modes at Γ. One soft mode can dominate that part in a cell.", "known_error": "These weren't themselves checked against measurements. In 356 oxide cells both constants were a median 2% above those of a method in VASP, whose static constant erred by about 25% against measured oxides. That one was 1.6 to 1.8 times too high for five of nine films with much La or Zr, and only 0.4 to 0.6 of the four highest measured constants, those of Nb₂O₅, SrTa₂O₆, LaLuO₃ and a bismuth borate.", "electronic_dielectric_constant": 5.03, "static_dielectric_constant": 21.9, "mean_born_charges_e": {"Hf": 5.43, "O": -2.56, "Ta": 6.48, "Ti": 4.96}}, "run_times": ["r²SCAN+rVV10 relaxation, perturbation theory with a field and Allen–Feldman sums in our DFT code (97 atoms): 580 s on 16 vCPUs (AMD EPYC)."]}